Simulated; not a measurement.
{"formula": "Y7AuSe5", "space_group": "Cmcm", "property": "Bader charges", "method": {"name": "r²SCAN+rVV10, with Bader's analysis of the density", "program": "our DFT code", "known_error": "In our tests on over 100 crystals, our DFT code's and VASP's mean charges of an element differed by 0.01 e in the median, and by about 0.3 e at most, in perchlorates, where our DFT code's match a calculation with all the electrons."}, "notes": ["Sites are numbered by element in the order of the structure's list, and are given only where an element's atoms differ by 0.05 e or more.", "A Bader charge is not an oxidation state: in a salt it's usually smaller, and in an alloy it also counts how the atoms share the space.", "Our own script averages the atoms' charges, and gives any maximum of the density on a bond between two like atoms of a non-metal or metalloid to those atoms.", "Electrons between the atoms, as in an electride, count as an atom's unless the density has a maximum there.", "The values leave out spin–orbit coupling."], "structure": {"cell": {"a": 3.995, "b": 13.283, "c": 24.248}, "sites": [["Y", "4c", 0, 0.4661, 0.25], ["Y", "8f", 0, 0.0895, 0.6135], ["Y", "8f", 0, 0.1938, 0.1796], ["Y", "8f", 0, 0.3621, 0.5371], ["Au", "4c", 0, 0.8012, 0.25], ["Se", "4a", 0, 0, 0], ["Se", "8f", 0, 0.2773, 0.0714], ["Se", "8f", 0, 0.4477, 0.6426]], "relaxed_in": "r²SCAN+rVV10", "starting_structure": "a calculated one from the Alexandria database"}, "values": {"mean_charges_e": {"Y": 1.58, "Au": -2.73, "Se": -1.67}, "charges_of_unlike_sites_e": {"Y1": 1.54, "Y2": 1.64, "Y3": 1.43, "Y4": 1.7, "Se1": -1.59, "Se2": -1.67, "Se3": -1.71}, "mean_basin_volumes_Å3": {"Y": 17.7, "Au": 42.6, "Se": 31.1}}, "ground_state": {"method": "r²SCAN+rVV10", "program": "our DFT code", "energy_above_hull_meV_per_atom": 14, "magnetic_order": "none"}, "run_times": {"this_property": ["Our DFT code, r²SCAN+rVV10 single point with Bader charges (26 atoms, 150 k-points): 99 s on 16 vCPUs (Intel Xeon)."]}}